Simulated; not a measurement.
{"formula": "BaAg2SnSe2S2", "space_group": "C2", "property": "orbital make-up of the electronic states", "method": {"name": "r²SCAN+rVV10, with Löwdin's projections of the states", "program": "our DFT code", "known_error": "In our tests on 61 crystals, our DFT code and VASP agreed within 0.05 eV on a centre and 1 point on a share nine times in ten, but another choice of orbitals often changes a share by 10 to 60% of itself, and typically moves a centre by 0.1 eV, or by 0.3 for an early metal's d and 0.7 for a metal's p."}, "notes": ["Our DFT code projects the states on free atoms' orbitals, made orthogonal by Löwdin's method, and our own script averages over energy, so counts and shares are approximate.", "A shell's centre is the mean energy of the middle 80% of its filled states, over all its element's atoms, and its marks are the means around their 10% and 90% points. Its count includes its share of the bonds, so a formally empty shell has one too.", "Energies are from the valence-band top, and states are counted down to −12 eV, or −17 for Ba 5p, Sn 5s, Sn 5p, Se 4p and S 3p. A shell may have gaps between its marks, so its centre is a mean and needn't be a level. Weight in a distant band can pull a mark far out, and the centre too.", "The shares of the highest filled and the lowest empty state are means over any states that are degenerate with them. Those within 0.3 eV can differ, since a flatter band nearby can outweigh that state.", "The empty d shell of Ba is projected on for the shares, and not for the counts.", "The d shell of Ba is wide enough to take in part of the neighbours' states, so its weight in the filled states can be too high.", "These states are calculated without spin–orbit coupling, which would split Ba 5p, Se 4p and Sn 5p.", "The remaining notes are on the crystal's structure and ground state.", "r²SCAN+rVV10 puts Cu's and Ag's filled d levels too high, so such a compound's gap is typically 0.6 to 1.1 eV too narrow, and can close."], "caution": "Some of these results are doubtful; see the notes after them.", "values": {"filled_shells": {"Ag 4d": {"electrons_per_atom": 9.8, "centre_eV": -4.25, "lower_mark_eV": -5.4, "upper_mark_eV": -2.7}, "Ba 5p": {"electrons_per_atom": 6.0, "centre_eV": -13.64, "lower_mark_eV": -14.3, "upper_mark_eV": -13.0}, "Sn 5s": {"electrons_per_atom": 1.2, "centre_eV": -9.43, "lower_mark_eV": -14.7, "upper_mark_eV": -6.6}, "Sn 5p": {"electrons_per_atom": 2.0, "centre_eV": null, "lower_mark_eV": null, "upper_mark_eV": -3.1}, "Se 4p": {"electrons_per_atom": 4.8, "centre_eV": -3.34, "lower_mark_eV": -5.9, "upper_mark_eV": -1.6}, "S 3p": {"electrons_per_atom": 4.9, "centre_eV": -3.66, "lower_mark_eV": -6.1, "upper_mark_eV": -1.8}}, "shares_within_0.3_eV_of_the_valence_band_top_percent": {"Se 4p": 38, "S 3p": 28, "Ag 4d": 27, "Sn 5p": 1, "the rest": 6}, "shares_within_0.3_eV_of_the_conduction_band_bottom_percent": {"Se 4p": 16, "Sn 5s": 14, "S 3p": 14, "Ag 4d": 4, "Ba 5d": 3, "the rest": 49}, "shares_of_the_highest_filled_state_percent": {"Se 4p": 39, "S 3p": 29, "Ag 4d": 27, "the rest": 4}, "shares_of_the_lowest_empty_state_percent": {"Se 4p": 13, "Sn 5s": 12, "S 3p": 11, "Ag 4d": 5, "Ba 5d": 4, "the rest": 56}}, "structure": {"cell": {"a": 10.948, "b": 6.992, "c": 7.302, "beta": 131.35}, "sites": [["Ag", "4c", 0.1836, 0, 0.6673], ["Ba", "2a", 0, 0.9824, 0], ["Sn", "2b", 0, 0.5044, 0.5], ["Se", "4c", 0.17, 0.2899, 0.8713], ["S", "4c", 0.173, 0.6984, 0.4808]], "relaxed_in": "r²SCAN+rVV10", "starting_structure": "a calculated one from the Open Quantum Materials Database"}, "ground_state": {"method": "r²SCAN+rVV10", "program": "our DFT code", "energy_above_hull_meV_per_atom": 5, "magnetic_order": "none"}, "notes_on_the_results": {"notes": ["Part of Sn 5p lies far down, among the s bands, which pull its lower mark down to −13.9 eV, and can pull its centre too, which comes out at −6.75 eV, so neither is given as a value.", "The highest energy at which Ba 5p holds most of the states is −13.85 eV, with no empty range between that and the next filled states.", "The rest of the states lies in shells that aren't named, such as most elements' outer s, or in no orbital, as between the atoms. At the conduction-band bottom it is so large that the named shells are a poor description. Most metals' empty p shells aren't projected on, so their neighbours' counts and shares take in part of that weight."]}, "run_times": {"this_property": ["Our DFT code, r²SCAN+rVV10 single point with density of states, 2 runs (8 atoms, 6×6×6 k-mesh, 11×11×11 k-mesh for the density of states): 52 to 61 s each on 16 vCPUs (AMD EPYC).", "Of these, the runs added for the analysis of the shells (methods run: r²SCAN+rVV10) used 16 vCPU-minutes.", "Of these, the runs added for the analysis of the band edges (methods run: r²SCAN+rVV10) used 14 vCPU-minutes.", "A calculation may also rest on runs that weren't added for it."]}}